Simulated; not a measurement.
{"formula": "La2CoAgGa", "space_group": "P2_1/m", "property": "magnetic ordering temperature, exchange couplings and magnons", "method": {"name": "r²SCAN linear response, with a classical Monte Carlo", "program": "The DFT code and UppASD 6.0.2"}, "notes": ["These values belong to the calculated collinear order, which may well not be the real one, and another order would have others.", "The spins are turned slightly, with all the electrons free to relax, and the energy is mapped on E = −Σ J e·e over pairs of unit vectors, so a positive J favours parallel spins.", "The Curie–Weiss temperature is much rougher than an ordering temperature, and can have the wrong sign where couplings compete.", "A coupling's neighbours are the number of such pairs that an atom of its first site has, on average.", "An element's sites are numbered as they come in the structure.", "The remaining notes are on the crystal's structure and ground state.", "r²SCAN puts the magnetic metals Cr, Fe and Co too low in energy beside many of their compounds, so one that has been made can seem unstable, most of all where that element is among its competing phases.", "r²SCAN can give a metal moments that are too large, or that the real one lacks, and can choose the wrong order."], "caution": "Some of these results are doubtful; see the notes after them.", "values": {"curie_temperature_K": null, "mean_field_temperature_K": 915, "curie_weiss_temperature_K": 915, "model_keeps_the_order": true, "magnon_bandwidth_meV": 1050, "spin_wave_stiffness_meV_Å2": 614, "exchange_stiffness_pJ_per_m": 1.6, "mean_spins_with_what_they_induce_μB": {"Co": 0.81}, "chief_couplings": [{"pair": "Co–Co", "distance_Å": 2.43, "neighbours": 2, "J_meV": 96.8}, {"pair": "Co–Co", "distance_Å": 4.56, "neighbours": 2, "J_meV": 11.9}, {"pair": "Co–Co", "distance_Å": 6.89, "neighbours": 2, "J_meV": 4.3}, {"pair": "Co–Co", "distance_Å": 7.43, "neighbours": 2, "J_meV": 1.1}, {"pair": "Co–Co", "distance_Å": 8.29, "neighbours": 2, "J_meV": 2.0}]}, "structure": {"cell": {"a": 7.43, "b": 4.563, "c": 7.957, "beta": 114.93}, "sites": [["La", "2e", 0.1725, 0.25, 0.3671], ["La", "2e", 0.2723, 0.25, 0.9238], ["Co", "2e", 0.9425, 0.25, 0.9602], ["Ag", "2e", 0.6277, 0.25, 0.3402], ["Ga", "2e", 0.5963, 0.25, 0.7388]], "relaxed_in": "r²SCAN", "starting_structure": "a calculated one from the Alexandria database"}, "ground_state": {"method": "r²SCAN", "program": "dft", "energy_above_hull_meV_per_atom": 89, "magnetic_order": "ferromagnetic"}, "notes_on_the_results": {"notes": ["In this calculation it is a metal. The moments on La1 (0.20 μB) and La2 (0.18 μB) count as induced, and not as spins. Induced moments are by Hirshfeld's partitioning.", "All of one atom's couplings add up to: Co +236 meV. The model fades them out between 12 and 24 Å, and each sum is of the faded ones, though the chief couplings are given whole.", "In the model this order is stable against every small turn, so no spiral, canting or other order lies lower.", "In a classical Monte Carlo (UppASD) it orders at 299 K, against 915 K in mean field. Its couplings of over a twentieth of the strongest join the spins only into chains. The Monte Carlo's figure then rests on what little holds the order together, and on the shape of the sample that was simulated, so it isn't given as a value. Whether and where the real crystal orders would also depend on quantum fluctuations and on the anisotropy, which is left out.", "The magnons are from linear spin-wave theory without anisotropy. Their stiffness is the geometric mean of three principal values that run from 190 to 2800 meV Å². The higher magnons would be broadened by the electrons' spin flips. The model holds these small moments at a fixed size, so its magnons may be far off.", "The response is on a k-mesh of 378 points, with a smearing of 0.1 eV.", "A metal's distant couplings converge slowly. In our test on 142 metals of up to 16 atoms, by the force theorem, a k-mesh 1.5 times as fine, with the couplings faded out by 36 Å, changed the mean-field temperature by a median 1%. It changed those stiffnesses and magnon speeds that we would give as values by a median 3%, and one in ten by over 14%, and it reversed the order's stability against small turns in 9 of the metals."]}, "run_times": {"this_property": ["r²SCAN single point (10 atoms, 60 k-points, spin-polarised, light settings): 20 s on 4 vCPUs (AMD EPYC).", "r²SCAN single point with exchange couplings (10 atoms, 378 k-points, spin-polarised): 4.0 min on 16 vCPUs (Intel Xeon).", "UppASD, classical Heisenberg Monte Carlo temperature scan with the model's ground state and spin waves (2 spins and 478 couplings per cell, supercells of some thousands of spins): 4.0 min on 2 vCPUs (AMD EPYC).", "Together these used 74 vCPU-minutes."]}}